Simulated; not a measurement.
{"formula": "Cu2PuBr8", "space_group": "C2/m", "property": "magnetic ground state among collinear orders", "method": {"name": "r²SCAN+U+rVV10 (U = 3 eV on Cu)", "program": "dft", "known_error": "It can choose the wrong order, or give one to a crystal that really has none, and on three antiferromagnets of divalent Cu in our tests, r²SCAN with a U made the strongest coupling 1.3 to 1.9 times the measured one."}, "notes": ["The moments are spins alone, and a site's is that within a sphere whose radius is about 0.4 of its atom's shortest bond.", "A label such as Br3 counts that element's sites, in the structure's order.", "A partly filled 5f shell has several states in r²SCAN, and a calculation can end in one that is up to 0.1 eV per atom above the lowest, with another gap and another ranking of the magnetic orders.", "The moments on plutonium are the spins alone, without the orbital moment, which opposes the spin and is usually as large or larger. The real moments on plutonium, and their order, may be quite different, or they may vanish. With five 5f electrons plutonium's real moment is about 1 μB at most, and with six it is zero, so a larger spin here doesn't mean a larger real moment.", "r²SCAN puts the filled 5f levels of plutonium too high and the empty ones too low, so the real gap may be much wider than r²SCAN's, as it was by 1.5 to 2 eV in our tests of three dioxides."], "caution": "Some of these results are doubtful; see the notes after them.", "structure": {"cell": {"a": 10.77, "b": 10.43, "c": 6.356, "beta": 105.7}, "sites": [["Cu", "4i", 0.1844, 0, 0.6662], ["Pu", "2a", 0, 0, 0], ["Br", "4i", 0.237, 0, 0.327], ["Br", "4i", 0.4262, 0, 0.8202], ["Br", "8j", 0.0991, 0.1886, 0.7895]], "relaxed_in": "r²SCAN+U+rVV10 (U = 3 eV on Cu)", "starting_structure": "a calculated one from the Alexandria database"}, "values": {"magnetic_order": "ferromagnetic", "kind_of_order_is_decided_in_this_method": false, "net_moment_μB_per_formula_unit": 4.0, "magnetisation_T": 0.14, "site_moments_μB": {"Cu": -0.04, "Pu": 4.09, "Br3": -0.04}, "list_of_orders_from_another_structure_or_filling": [{"order": "spins opposed in none of the Pu–Pu pairs at 6.32 Å and half at 7.52 Å", "energy_meV_per_magnetic_atom": 0.0}, {"order": "parallel spins", "energy_meV_per_magnetic_atom": 0}, {"order": "spins opposed in none of the Pu–Pu pairs at 6.32 Å and all at 7.52 Å", "energy_meV_per_magnetic_atom": 0.6}, {"order": "spins opposed in all of the Pu–Pu pairs at 6.32 Å and half at 7.52 Å", "energy_meV_per_magnetic_atom": 0.8}]}, "ground_state": {"method": "r²SCAN+U+rVV10", "program": "dft", "energy_above_hull_meV_per_atom": 77}, "notes_on_the_results": {"notes": ["By their coarse meshes of k-points, the list's energies can be several meV off.", "The runs in the list of orders had another structure, spin state or filling of the orbitals than the ground state, so their energies don't measure the coupling of its spins.", "The lowest orders that were compared lie within 1 meV per magnetic atom of each other, so in this method the crystal would order only below about 10 K, if at all, unless other pairs of spins couple more strongly.", "The magnetic order is undecided, since the lowest states are too close to rank with confidence. One of them has opposed spins and no net moment, and the values are for another.", "This is the lowest state found from ten collinear starts. The list's distances and energies, per Pu, are from rougher runs with fewer k-points, on the structure to which parallel spins first relaxed. With the two compared states relaxed and with the full k-points, the best other state lies 0.3 meV per Pu higher. The gap depends on the order: in r²SCAN+U+rVV10 and on the same k-points, another state, with opposed spins and no net moment, has a gap that is 0.06 eV wider. The list leaves out further states, from +0.9 up.", "Parallel spins gain 42 meV per Pu by a distortion that changes the crystal's symmetry, to which an opposed order led, and the comparison allows for that. Much of that gain may come from another filling of the f orbitals, and not from the atoms' moves.", "A distortion to a lower symmetry shifts atoms by up to 0.05 Å, which is averaged out in the structure that is given.", "Its bands and formation energy have no values with spin–orbit coupling, since the further runs for that didn't find the crystal's gap again, even without the coupling.", "The sizes of their spin moments in μB with the coupling, and in brackets without it, are: Pu 3.89 (4.13), net 3.87 (4.00) per formula unit."]}}